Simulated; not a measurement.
{"formula": "C27H18Br2", "space_group": "C2", "property": "orbital make-up of the electronic states", "method": {"name": "r²SCAN+rVV10, with Löwdin's projections of the states", "program": "our DFT code", "known_error": "In our tests on 61 crystals, our DFT code and VASP agreed within 0.05 eV on a centre and 1 point on a share nine times in ten, but another choice of orbitals often changes a share by 10 to 60% of itself, and typically moves a centre by 0.1 eV, or by 0.3 for an early metal's d and 0.7 for a metal's p."}, "notes": ["Our DFT code projects the states on free atoms' orbitals, made orthogonal by Löwdin's method, and our own script averages over energy, so counts and shares are approximate.", "A shell's centre is the mean energy of the middle 80% of its filled states, over all its element's atoms, and its marks are the means around their 10% and 90% points. Its count includes its share of the bonds, so a formally empty shell has one too.", "Energies are from the valence-band top, and states are counted down to −12 eV, or −17 for C 2p and Br 4p. A shell may have gaps between its marks, so its centre is a mean and needn't be a level. Weight in a distant band can pull a mark far out, and the centre too.", "The shares of the highest filled and the lowest empty state are means over any states that are degenerate with them. Those within 0.3 eV can differ, since a flatter band nearby can outweigh that state.", "The rest of the states lies in shells that aren't named, such as most elements' outer s, or in no orbital, as between the atoms.", "These states are calculated without spin–orbit coupling, which would split Br 4p.", "The remaining notes are on the crystal's structure and ground state.", "In a crystal of molecules, the gap in r²SCAN+rVV10 was typically 35 to 45% narrower than by G₀W₀ in our tests."], "values": {"filled_shells": {"C 2p": {"electrons_per_atom": 3.1, "centre_eV": null, "lower_mark_eV": null, "upper_mark_eV": -0.8}, "H 1s": {"electrons_per_atom": 0.7, "centre_eV": -5.51, "lower_mark_eV": -9.5, "upper_mark_eV": -2.9}, "Br 4p": {"electrons_per_atom": 5.1, "centre_eV": -2.46, "lower_mark_eV": -5.7, "upper_mark_eV": -0.8}}, "shares_within_0.3_eV_of_the_valence_band_top_percent": {"C 2p": 97, "Br 4p": 1, "the rest": 2}, "shares_within_0.3_eV_of_the_conduction_band_bottom_percent": {"C 2p": 90, "Br 4p": 2, "H 1s": 1, "the rest": 7}, "shares_of_the_highest_filled_state_percent": {"C 2p": 97, "Br 4p": 2, "the rest": 1}, "shares_of_the_lowest_empty_state_percent": {"C 2p": 92, "Br 4p": 1, "the rest": 7}}, "structure": {"cell": {"a": 14.291, "b": 7.657, "c": 10.211, "beta": 106.8}, "sites": [["C", "2a", 0, 0, 0], ["C", "4c", 0.0159, 0.7046, 0.8012], ["C", "4c", 0.0138, 0.8785, 0.2224], ["C", "4c", 0.0187, 0.5765, 0.2971], ["C", "4c", 0.0264, 0.0096, 0.8874], ["C", "4c", 0.0801, 0.9184, 0.3485], ["C", "4c", 0.0846, 0.6207, 0.422], ["C", "4c", 0.0989, 0.1406, 0.8726], ["C", "4c", 0.1155, 0.7926, 0.4483], ["C", "4c", 0.1299, 0.2723, 0.9711], ["C", "4c", 0.1378, 0.1362, 0.7619], ["C", "4c", 0.1992, 0.3936, 0.9603], ["C", "4c", 0.2076, 0.258, 0.7517], ["C", "4c", 0.2388, 0.3866, 0.8507], ["H", "4c", 0.0065, 0.4432, 0.7239], ["H", "4c", 0.0677, 0.6717, 0.8986], ["H", "4c", 0.0992, 0.2787, 0.0566], ["H", "4c", 0.1117, 0.5226, 0.5004], ["H", "4c", 0.1139, 0.0365, 0.684], ["H", "4c", 0.1675, 0.8279, 0.5448], ["H", "4c", 0.2069, 0.9816, 0.1575], ["H", "4c", 0.2222, 0.4947, 0.0372], ["H", "4c", 0.2381, 0.2512, 0.6662], ["Br", "4c", 0.1282, 0.1506, 0.3835]], "relaxed_in": "r²SCAN+rVV10", "starting_structure": "a measured one from the Crystallography Open Database"}, "ground_state": {"method": "r²SCAN+rVV10", "program": "our DFT code", "energy_above_hull_meV_per_atom": 206, "magnetic_order": "none"}, "notes_on_the_results": {"notes": ["Part of C 2p lies far down, among the s bands, which pull its lower mark down to −11.6 eV, and can pull its centre too, which comes out at −5.02 eV, so neither is given as a value."]}, "run_times": {"this_property": ["Our DFT code, r²SCAN+rVV10 single point with density of states (47 atoms, 48 k-points, 486-point k-mesh for the density of states): 2.5 min on 16 vCPUs (AMD EPYC)."]}}